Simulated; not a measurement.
{"formula": "RbLaZnSe3", "space_group": "Cmcm", "property": "orbital make-up of the electronic states", "method": {"name": "r²SCAN+rVV10, with Löwdin's projections of the states", "program": "our DFT code", "known_error": "In our tests on 61 crystals, our DFT code and VASP agreed within 0.05 eV on a centre and 1 point on a share nine times in ten, but another choice of orbitals often changes a share by 10 to 60% of itself, and typically moves a centre by 0.1 eV, or by 0.3 for an early metal's d and 0.7 for a metal's p."}, "notes": ["Our DFT code projects the states on free atoms' orbitals, made orthogonal by Löwdin's method, and our own script averages over energy, so counts and shares are approximate.", "A shell's centre is the mean energy of the middle 80% of its filled states, over all its element's atoms, and its marks are the means around their 10% and 90% points. Its count includes its share of the bonds, so a formally empty shell has one too.", "In our tests against measurement (in arXiv:1505.05245 and arXiv:2007.11150), r²SCAN put the d states of Zn and Cd 1.6 to 3.2 eV too high.", "Energies are from the valence-band top, and states are counted down to −12 eV, or −17 for Rb 4p, La 5d, Zn 3d and Se 4p. A shell may have gaps between its marks, so its centre is a mean and needn't be a level. Weight in a distant band can pull a mark far out, and the centre too.", "The shares of the highest filled and the lowest empty state are means over any states that are degenerate with them. Those within 0.3 eV can differ, since a flatter band nearby can outweigh that state.", "The d shell of La is wide enough to take in part of the neighbours' states, so its weight in the filled states can be too high.", "The f shell of La is empty in the free atom, so its count is mixed in from other states, and its weight in the filled states depends much on the projection.", "These states are calculated without spin–orbit coupling, which would split Rb 4p and Se 4p.", "The remaining notes are on the crystal's structure and ground state.", "The gap in r²SCAN+rVV10 is typically 20 to 30% too narrow, by our tests."], "caution": "Some of these results are doubtful; see the notes after them.", "values": {"filled_shells": {"Rb 4p": {"electrons_per_atom": 6.0, "centre_eV": -10.12, "lower_mark_eV": -10.3, "upper_mark_eV": -10.1}, "La 5d": {"electrons_per_atom": 1.8, "centre_eV": null, "lower_mark_eV": null, "upper_mark_eV": -0.9}, "La 4f": {"electrons_per_atom": 0.2, "centre_eV": -0.74, "lower_mark_eV": -3.6, "upper_mark_eV": -0.2}, "Zn 3d": {"electrons_per_atom": 10.0, "centre_eV": -6.18, "lower_mark_eV": -6.3, "upper_mark_eV": -6.1}, "Se 4p": {"electrons_per_atom": 4.9, "centre_eV": -1.39, "lower_mark_eV": -3.3, "upper_mark_eV": -0.3}}, "shares_within_0.3_eV_of_the_valence_band_top_percent": {"Se 4p": 91, "La 4f": 4, "La 5d": 1, "Zn 3d": 1, "the rest": 3}, "shares_within_0.3_eV_of_the_conduction_band_bottom_percent": {"La 5d": 39, "Se 4p": 14, "La 4f": 2, "the rest": 44}, "shares_of_the_highest_filled_state_percent": {"Se 4p": 90, "La 4f": 6, "Zn 3d": 1, "the rest": 2}, "shares_of_the_lowest_empty_state_percent": {"La 5d": 21, "Se 4p": 11, "the rest": 67}}, "structure": {"cell": {"a": 4.295, "b": 14.832, "c": 11.448}, "sites": [["Rb", "4c", 0, 0.2574, 0.25], ["La", "4a", 0, 0, 0], ["Zn", "4c", 0, 0.5405, 0.25], ["Se", "4c", 0, 0.9403, 0.25], ["Se", "8f", 0, 0.3708, 0.5719]], "relaxed_in": "r²SCAN+rVV10", "starting_structure": "a calculated one from the Alexandria database"}, "ground_state": {"method": "r²SCAN+rVV10", "program": "our DFT code", "energy_above_hull_meV_per_atom": 15, "magnetic_order": "none"}, "notes_on_the_results": {"notes": ["Part of La 5d lies far down, among the s bands, which pull its lower mark down to −11.1 eV, and can pull its centre too, which comes out at −2.73 eV, so neither is given as a value.", "The highest energy at which Rb 4p holds most of the states is −9.97 eV, and the next band begins 3.65 eV above that.", "The rest of the states lies in shells that aren't named, such as most elements' outer s, or in no orbital, as between the atoms. At the conduction-band bottom it is so large that the named shells are a poor description. Most metals' empty p shells aren't projected on, so their neighbours' counts and shares take in part of that weight."]}, "run_times": {"this_property": ["Our DFT code, r²SCAN+rVV10 single point with density of states (12 atoms, 108 k-points, 980-point k-mesh for the density of states): 57 s on 16 vCPUs (Intel Xeon)."]}}